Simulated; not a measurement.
{"formula": "Zn4AsNI2", "space_group": "I-4", "property": "effective masses", "method": {"name": "r²SCAN without spin–orbit coupling or phonons, as the bare bands' conductivity masses, averaged over each edge's carriers at 300 K", "program": "The DFT code and BoltzTraP2 26.3.1", "known_error": "In our tests against HSE06 with spin–orbit coupling, r²SCAN's mean masses were 8% off for the electrons of 12 semiconductors and 13% off for the holes of nine, which were mostly too light."}, "notes": ["A carrier's mass is the harmonic mean over directions.", "The distance to the next band is the least at one k-point, among the states within 0.1 eV of the edge.", "Spin–orbit coupling on its heavy atoms can change the masses markedly.", "Spin–orbit coupling splits a degenerate valence top, and can make the holes' density-of-states mass lighter.", "The remaining notes are on the crystal's structure and ground state.", "The gap in r²SCAN is typically 20 to 30% too narrow, by our tests.", "With spin–orbit coupling a gap in r²SCAN is usually too narrow, so it needn't be nearer the real one than the gap without."], "values": {"electron_mass_mₑ": 0.17, "electron_masses_by_direction_mₑ": {"in the ab plane": 0.17, "along c": 0.18}, "electron_density_of_states_mass_mₑ": 0.16, "effective_density_of_conduction_states_at_300_K_per_cm3": 1.7e+18, "conduction_bottom_at": "Γ", "distance_to_the_next_conduction_band_eV": 1.0, "hole_mass_mₑ": 0.76, "hole_masses_by_direction_mₑ": {"in the ab plane": 0.67, "along c": 1.0}, "hole_density_of_states_mass_mₑ": 1.5, "effective_density_of_valence_states_at_300_K_per_cm3": 4.8e+19, "valence_top_at": "Γ", "distance_to_the_next_valence_band_eV": 0.0}, "structure": {"cell": {"a": 5.863, "c": 10.86}, "sites": [["Zn", "8g", 0.131, 0.2829, 0.1379], ["As", "2a", 0, 0, 0], ["N", "2c", 0, 0.5, 0.25], ["I", "2b", 0, 0, 0.5], ["I", "2d", 0, 0.5, 0.75]], "relaxed_in": "r²SCAN", "starting_structure": "a calculated one from the Open Quantum Materials Database"}, "ground_state": {"method": "r²SCAN", "program": "dft", "energy_above_hull_meV_per_atom": 14, "magnetic_order": "none"}, "notes_on_the_results": {"notes": ["Two bands meet at the valence top, to within 5 meV."]}, "run_times": {"this_property": ["r²SCAN single point with band energies, 2 runs (8 atoms, 4×4×4 k-mesh): 10 s (bands at 48 k-points) and 14 s (bands at 146 k-points) on 4 vCPUs (AMD EPYC).", "r²SCAN single point with band energies, 4 runs (8 atoms, 4×4×4 k-mesh): from 7 s (bands at 320 k-points) to 11 s (bands at 217 k-points) on 16 vCPUs (AMD EPYC), summing to 35 s.", "BoltzTraP2, band interpolation and Boltzmann transport (8 atoms, 4 bands, 651 irreducible k-points): 27 s on 4 vCPUs (Intel Xeon).", "Together these used 13 vCPU-minutes."]}}